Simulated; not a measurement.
{"formula": "CsK2PuCl6", "space_group": "R3", "property": "electric field gradients and quadrupole couplings", "method": {"name": "r²SCAN+U (U = 1 eV on Pu)", "program": "dft", "known_error": "In our tests on 74 crystals, none a known magnet or with a U, 83 quadrupole couplings lay typically 10% from the measured ones, but small ones can be far off, and in four salts with nearly degenerate d orbitals Fe's Mössbauer splittings were mostly 1.6 to 3 times too large."}, "notes": ["The gradients are for atoms at rest. Vzz is the tensor's principal value of largest size. A coupling is the size of eQVzz/h, for the isotope's tabulated quadrupole moment Q (Stone, IAEA, INDC(NDS)-0833, 2021). A site's number counts its element's sites in the structure's order.", "Spin–orbit coupling is left out, which can move the gradients at and beside Pu. In our tests it moved some heavy elements' by next to nothing, and Bi's in Bi₂Se₃ by over half.", "The remaining notes are on the crystal's structure and ground state.", "With spin–orbit coupling a gap in r²SCAN+U is usually too narrow, so it needn't be nearer the real one than the gap without.", "r²SCAN+U can choose the wrong magnetic order, or give one to a crystal that really has none."], "caution": "The crystal's structure or ground state is in some doubt; see the notes after the results.", "values": {"sites": {"Cs": {"Vzz_1e21_V_per_m2": 3.78, "asymmetry": 0.16, "isotope": "133Cs", "quadrupole_coupling_size_MHz": 0.314, "highest_NQR_line_MHz": 0.067}, "K1": {"Vzz_1e21_V_per_m2": 1.06, "asymmetry": 0.07, "isotope": "39K", "quadrupole_coupling_size_MHz": 1.54, "highest_NQR_line_MHz": 0.77}, "K2": {"Vzz_1e21_V_per_m2": -0.122, "asymmetry": 0.29, "isotope": "39K", "quadrupole_coupling_size_MHz": 0.178, "highest_NQR_line_MHz": 0.09}, "Pu": {"Vzz_1e21_V_per_m2": null}, "Cl1": {"Vzz_1e21_V_per_m2": 3.77, "asymmetry": 0.43, "Vzz_axis": "towards a neighbouring Pu", "isotope": "35Cl", "quadrupole_coupling_size_MHz": 7.44, "highest_NQR_line_MHz": 3.83}, "Cl2": {"Vzz_1e21_V_per_m2": 3.66, "asymmetry": 0.31, "Vzz_axis": "towards a neighbouring Pu", "isotope": "35Cl", "quadrupole_coupling_size_MHz": 7.22, "highest_NQR_line_MHz": 3.67}}}, "structure": {"cell": {"a": 7.852, "c": 20.717}, "sites": [["Cs", "3a", 0, 0, 0], ["K", "3a", 0, 0, 0.2048], ["K", "3a", 0, 0, 0.7215], ["Pu", "3a", 0, 0, 0.5188], ["Cl", "9b", 0.0444, 0.3564, 0.117], ["Cl", "9b", 0.0857, 0.7023, 0.271]], "relaxed_in": "r²SCAN+U (U = 1 eV on Pu)", "starting_structure": "a calculated one from the Alexandria database"}, "ground_state": {"method": "r²SCAN+U", "program": "dft", "energy_above_hull_meV_per_atom": 41, "magnetic_order": "ferromagnetic", "kind_of_order_is_decided_in_this_method": false}, "notes_on_the_results": {"notes": ["In 10²¹ V/m², Vzz comes out as +6.05 (asymmetry 0.52) at Pu. That isn't given as a value, since the f shell may be partly filled, and this calculation can't be relied on for which of its orbitals are filled.", "By Löwdin's projections, Cl1's p orbital along the axis of Vzz holds 1.80 electrons, and the two across it 1.88 each on average; Cl2's p orbital along the axis of Vzz holds 1.79 electrons, and the two across it 1.88 each on average. These counts move charge from anions to cations, so they compare only between sites with like neighbours, and to about 0.03 electron. In our tests an imbalance of under 0.2 electron followed the gradient poorly.", "The gradients are those of the magnetic state, whose order, uneven filling of the orbitals or slight distortion can give a site a gradient or an asymmetry that the structure's symmetry forbids. Where it makes a site's atoms differ, the largest is given. Vzz runs from +2.81 to +3.77 at Cl1 and from +2.43 to +3.66 at Cl2. An NQR line leaves out the hyperfine field of that order, which would split it.", "The remaining notes are on the crystal's structure and ground state.", "The ground state's moments on plutonium are the spins alone, without the orbital moments that spin–orbit coupling brings. The real moments on plutonium, and their order, may be quite different, or they may vanish.", "The magnetic order is undecided, since the lowest states are too close to rank with confidence. The spins lie 7.8 Å or more apart and hardly couple, so they would be paramagnetic at all but the lowest temperatures.", "An order of the f orbitals strains the crystal by up to 0.3% and shifts atoms by up to 0.04 Å, which is averaged out in the structure that is given.", "The electrons with a U may settle in several states, and this is the lowest that a search found in this cell."]}, "run_times": {"this_property": ["r²SCAN+U single point with electric field gradients (10 atoms, 144 k-points, spin-polarised): 88 s on 16 vCPUs (Intel Xeon).", "r²SCAN+U single point (10 atoms, 144 k-points, spin-polarised): 2.3 min on 16 vCPUs (Intel Xeon).", "Together these used 61 vCPU-minutes."]}}